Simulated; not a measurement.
{"formula": "BaO2", "space_group": "I4/mmm", "property": "relaxed structure and ground state", "method": {"name": "revPBE+D3", "program": "dft", "in_general": "The crystal is relaxed with density functional theory in a plane-wave PAW code, using revPBE+D3, with spin. That is revPBE, a GGA functional, with the D3(BJ) correction for dispersion forces. DFT starts from a learned potential's guess (PET-MAD or PET-OMat) where that lies near the starting structure, and from the starting structure too where the guess goes far. A few collinear magnetic orders are tried wherever a moment survives, and the relaxation keeps the starting symmetry unless such an order lowers it. All this is at 0 K, for perfectly ordered crystals, without zero-point energy, spin–orbit coupling or a Hubbard U."}, "values": {"volume_Å3_per_atom": 16.77, "density_g_per_cm3": 5.59, "formation_energy_eV_per_atom": -1.922, "band_gap_eV": 2.45, "least_direct_gap_eV": 2.45, "magnetic_order": "none"}, "structure": {"cell": {"a": 3.82, "c": 6.895}, "sites": [["Ba", "2a", 0, 0, 0], ["O", "4e", 0, 0, 0.3915]], "relaxed_in": "revPBE+D3", "starting_structure": "a measured one from the Crystallography Open Database", "before_relaxation": {"space_group": "I4/mmm", "cell": {"a": 3.811, "c": 6.822}, "sites": [["Ba", "2a", 0, 0, 0], ["O", "4e", 0, 0, 0.391]]}}, "measured": ["Measured at an unlisted temperature: a = 3.811 Å and c = 6.822 Å (Wong-Ng and Roth, Physica C Superconductivity, 1994; COD 9013413). The relaxed volume is 1.6% larger. In the measured cell, the relaxed fractional coordinates put every atom within 0.01 Å of its measured place."], "notes_on_the_results": {"notes": ["Relaxed BaO₂: space group I4/mmm, 3 atoms in the primitive cell, 16.77 Å³ per atom, 5.59 g/cm³", "Neighbours: Ba has 10 O (2 at 2.70 and 8 at 2.80 Å). O has 1 O at 1.50 Å and 5 Ba (1 at 2.70 and 4 at 2.80 Å). The shortest Ba–Ba distance is 3.82 Å.", "Formation energy: −1.922 eV per atom, from bcc Ba (space group Im-3m) and O₂ molecules.", "Magnetism: no moments survive from a start with parallel spins.", "Band gap (revPBE+D3): 2.45 eV, direct, at the zone-boundary point k = (0, 0, 1). Here k is in the reciprocal axes of the conventional cell."]}, "run_times": {"this_calculation": ["The learned potential PET-MAD, first guess at the structure, which DFT may not use (3 atoms): 10 s on 4 vCPUs (AMD EPYC).", "revPBE+D3 single point, 2 runs (3 atoms): 2 s (200 k-points, spin-polarised) and 2 s (800 k-points) on 4 vCPUs (Intel Xeon).", "revPBE+D3 relaxation (3 atoms, 200 k-points, 6 steps): 5 s on 4 vCPUs (Intel Xeon).", "revPBE+D3 single point with band energies, 2 runs (3 atoms, 200 k-points): 1 s (bands at 3 k-points) and 2 s (bands at 112 k-points) on 4 vCPUs (Intel Xeon).", "s-dftd3, D3 dispersion energies at several volumes (3 atoms): 1 s on 4 vCPUs (AMD EPYC).", "Together these used 92 vCPU-seconds."]}}